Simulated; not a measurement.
{"formula": "Gd2SiCl2", "space_group": "P-3m1", "property": "refractive index and optical absorption", "method": {"name": "r²SCAN+rVV10 by independent particles, moved to HSE06's gap, without excitons, local fields, phonons or spin–orbit coupling", "program": "dft", "known_error": "Our tests don't cover a spectrum that fails its checks."}, "notes": ["The remaining notes are on the crystal's structure and ground state.", "r²SCAN+rVV10 can choose the wrong magnetic order, or give one to a crystal that really has none."], "caution": "Some of these results are doubtful; see the notes after them.", "values": {"refractive_index_at_589_nm": null, "onset_of_direct_absorption_at_1_per_μm_eV": null}, "structure": {"cell": {"a": 4.102, "c": 9.154}, "sites": [["Gd", "2d", "1/3", "2/3", 0.1788], ["Si", "1a", 0, 0, 0], ["Cl", "2d", "1/3", "2/3", 0.6517]], "relaxed_in": "r²SCAN+rVV10", "starting_structure": "a calculated one from the Open Quantum Materials Database"}, "ground_state": {"method": "r²SCAN+rVV10", "program": "dft", "energy_above_hull_meV_per_atom": 10, "magnetic_order": "antiferromagnetic"}, "notes_on_the_results": {"notes": ["The unshifted direct gap is under 0.15 eV. The dipoles grow as one over that gap, and a shift doesn't shrink them, so the absorption near the edge can be far too high. So none of the figures in these notes is given as a value.", "Optical spectrum by independent particles, in the DFT code with r²SCAN+rVV10, without excitons, local fields, phonons or spin–orbit coupling. Every transition is moved up by 0.18 eV, which makes the least direct gap 0.32 eV, as in HSE06. That is also its band gap, to within 0.02 eV.", "The transition across r²SCAN+rVV10's least direct gap is forbidden or nearly so: its Kane energy 2|p|²/m is under 0.01 eV. The first one at that point whose mean Kane energy is 1 eV or more lies 0.35 eV higher.", "Averaged over polarisations, absorption reaches 1 per μm (10⁴ cm⁻¹) at 0.67 eV, which is 0.36 eV above the band gap of 0.31 eV, and 10 per μm at 0.77 eV. At 589 nm (2.10 eV) it is 21 per μm. Direct absorption that is under 1 per μm, but can still matter in a thick piece, begins at the least direct gap of 0.32 eV.", "Some polarisation reaches 1 per μm at 0.64 eV, and at 1.34 eV all of them do, a spread of 0.70 eV. By axis, it is first reached at 0.66 eV across c and 1.34 eV along c.", "Up to 7 eV, the mean ε₂, smoothed by 0.1 eV, has peaks of 17 at 0.9 eV and 6.5 at 5.2 eV.", "With the ions held, the mean permittivity is 14.43 in the static limit, for a long-wave index of 3.80 and a birefringence of 1.535. At 589 nm the mean refractive index is 2.39 (1.89 across c and 3.27 along c), with a birefringence of 1.503. That photon's energy lies above the direct gap, so the index there is the real part of a complex one, and can change fast with the wavelength. The mean index rises by 0.0317 from 656 to 486 nm, for an Abbe number of 44.0, which doesn't count, since the crystal absorbs at or near those wavelengths.", "Sunlight (AM1.5G) offers 68.9 mA/cm² above the band gap of 0.31 eV, of which a film 500 nm thick on a mirror, with no reflection at its front, absorbs 62.7. With only the radiative loss of a perfect absorber with that gap, the film's efficiency would be 4.7%.", "The shift exceeds the gap that it corrects, so the strength of the absorption near the edge is uncertain. In a magnet one shift for all transitions is crude, and those within an ion's own shell, which colour many such crystals, are missing. Local fields would lower the index and the absorption most for light polarised perpendicular to its layers. r²SCAN+rVV10 misplaces the f levels of Gd, so the transitions from or to them are unreliable.", "The order of its spins splits polarisations that the given structure makes alike, so the spread of the onsets is unsure, and the birefringence may owe something to that order.", "The remaining notes are on the crystal's structure and ground state.", "In r²SCAN+rVV10, a gap as narrow as this crystal's is often half the real one, or less."]}, "run_times": {"this_property": ["HSE06 single point with band energies, 4 runs (10 atoms, 45 k-points, bands at 9 k-points, spin-polarised): 70 s to 2.2 min each on 16 vCPUs (Intel Xeon), summing to 6.5 min.", "PBEsol+U single point, 2 runs (10 atoms, 8 k-points, spin-polarised): 4 to 13 s each on 4 vCPUs.", "PBEsol+U search for the lowest filling of the orbitals (10 atoms, 8 k-points, spin-polarised, light settings): 36 s on 4 vCPUs (Intel Xeon).", "r²SCAN+rVV10 single point with independent-particle optics (10 atoms, 432 k-points, 151 bands, k·p interpolation between the k-points, spin-polarised): 2.0 min on 16 vCPUs (Intel Xeon).", "r²SCAN+rVV10 single point with independent-particle optics (10 atoms, 432 k-points, 1 k-point for the optics, 62 empty bands, spin-polarised): 96 s on 16 vCPUs (Intel Xeon).", "Together these used 2.7 vCPU-hours."]}}